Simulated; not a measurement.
{"material": "amorphous SiO₂/largely crystalline HfO₂ with an oxide layer of 50% Al and 50% Na", "family": "dipole layers between amorphous silica and largely crystalline hafnia", "design": {"dopant": "Na", "codopant": "Al", "share": 50}, "added_cations_1e14_per_cm2": {"Al": 3.63, "Na": 3.63}, "method": "Learned potentials made this structure. NEP89 quenched the two films, and PET-MAD relaxed them, and then, with every mass set to 25 u, melted the middle of the stack at 5000 K, held it at 3200 K for 4.5 ps, cooled it to 1400 K in 9 ps and then to 100 K, and relaxed it. r²SCAN at 500 eV (PAW, Γ point, dipole correction) then relaxed it for up to 12 steps, towards 0.12 eV/Å. Atoms tagged 0 stayed where the potentials put them, and those tagged 2 moved as one body. The undoped stacks' and crystalline oxides' values were calculated beforehand in the DFT code, with the same PAW files. A threshold shift is the vacuum step of a blank, which is the same stack with a layer of HfO₂, less this stack's.", "check_against_measurements": "This method missed its check: for six elements, differences between mean shifts were 0.32 V off, where 0.25 was allowed and predicting no change gives 0.44. That supports a large change's direction, and not its size. The other quantities are unchecked. Measured with Al alone, in other stacks: +40 mV for each 10¹⁴/cm² (Suarez-Segovia et al., IEEE Electron Device Letters), and +0.12 V for 0.56 nm of its oxide (Zheng et al., IEEE Transactions on Electron Devices, 2022). No measured shift was compared for Na.", "limits": "There is no silicon channel, gate metal or fixed charge, and the layer was put at the interface by hand. The potentials have no explicit long-range electrostatics. PET-MAD's energies favour large dipoles more than r²SCAN's do, so it probably exaggerates differences between layers. The slab's free faces can set its gap. The melt's height is fixed by an assumed volume for each oxide, which the added thickness mostly repeats.", "note": "This is one small glass. Its step scatters from glass to glass by 0.6 to 1.2 V, depending on the layer, so only the mean of many is a prediction. A state's shares are as the DFT code divides it among the atoms, and another division would give other shares.", "zero_of_the_shifts": "The blank only adds HfO₂ to HfO₂, which should shift nothing, yet its vacuum step lies 0.26 ± 0.05 V from that of the stack with no layer, for an unknown cause. So the zero of these shifts is unsure by about that much, and those from the blank were mostly more negative than the measured ones.", "threshold_shift_of_all_cells_V": {"mean": -0.811, "standard_error": 0.077, "cells": 125, "mean_from_the_stack_with_no_layer": -0.545}, "r2SCAN": {"vacuum_step_hafnia_less_silica_eV": -1.133, "slab_gap_eV": 3.866, "highest_filled_state_shares": {"O": 0.94, "Si": 0.0, "Hf": 0.02, "Al": 0.03, "Na": 0.0}, "lowest_empty_state_shares": {"O": 0.39, "Si": 0.0, "Hf": 0.61, "Al": 0.0, "Na": 0.0}, "threshold_shift_V": -0.157, "largest_force_left_eV_per_angstrom": 0.087, "dopants": {"Al": {"effective_coordination_number": 3.87, "oxygen_bond_angstrom": 1.772, "share_of_its_oxygens_on_Si": 0.14, "share_of_its_oxygens_on_Hf": 0.71}, "Na": {"effective_coordination_number": 3.34, "oxygen_bond_angstrom": 2.359, "share_of_its_oxygens_on_Si": 0.54, "share_of_its_oxygens_on_Hf": 0.46}}, "Si_O_Si_bridges": 46, "oxygens_on_one_Si": 4, "O_O_bonds": 0}, "structure_from_the_learned_potentials": {"cell_angstrom": [10.5, 10.5, 28.0], "elements": "O O O Si O Si Si Si Si O O O Si O O Si O O Si O Si O O Si O Si O Si O Si O O O O O Si O O Si O Si O O O O O O Si O O O O O O O Si O Si Si Si Si O Si O O O O O Si O O O O Hf O Hf Hf O O O O O O O O O Hf Hf O O O Hf O Hf O O O O Hf O Hf O O O Hf O Hf Hf O O O O Hf Hf Hf O Hf Hf O Hf O O O Hf Hf Hf O O O Hf O Hf O O O O O O O O Hf O O O O O Al O Na Na O Al Al Na O Al O O O Na", "tags": "1010011110010111110000110000100011111101010100100001000111101011010101002212212212222111212111222221221121112122122111121111221212211121211112221111111111111111", "positions_angstrom": [[3.3, 5.419, 9.558], [8.64, 5.703, 7.386], [2.224, 9.793, 9.038], [5.654, 4.928, 6.576], [6.681, 10.021, 8.686], [5.959, 0.938, 8.991], [0.671, 4.352, 11.824], [2.366, 6.978, 11.995], [1.797, 4.93, 9.069], [6.353, 4.644, 8.023], [8.553, 8.902, 7.268], [1.292, 2.886, 12.142], [1.719, 0.686, 8.367], [8.383, 1.257, 11.697], [5.956, 6.011, 10.312], [9.314, 10.425, 11.386], [4.764, 0.483, 10.022], [0.38, 0.424, 11.619], [2.967, 1.622, 5.798], [2.766, 3.223, 5.487], [8.082, 9.222, 8.765], [2.188, 3.916, 7.856], [7.772, 7.731, 9.407], [1.548, 1.492, 11.291], [8.873, 7.211, 5.239], [7.969, 4.474, 8.233], [9.904, 9.843, 5.227], [2.728, 4.519, 6.44], [9.726, 4.418, 12.586], [0.227, 0.651, 5.768], [0.451, 7.987, 6.608], [4.494, 1.259, 5.304], [7.292, 3.682, 11.919], [9.097, 10.007, 9.773], [8.266, 4.946, 9.713], [2.755, 8.303, 9.255], [1.514, 1.667, 9.654], [3.89, 6.389, 11.792], [8.563, 2.838, 5.845], [3.003, 1.025, 11.813], [8.208, 5.837, 5.815], [6.818, 2.068, 9.805], [2.876, 1.287, 7.392], [5.713, 1.584, 12.14], [8.455, 3.114, 7.459], [5.592, 3.574, 5.711], [2.81, 4.56, 15.32], [9.53, 8.482, 6.054], [0.432, 0.506, 7.383], [6.58, 5.996, 5.768], [1.726, 0.815, 5.106], [1.916, 7.66, 10.547], [4.114, 5.325, 6.702], [0.811, 6.047, 8.395], [7.326, 1.817, 5.43], [7.552, 6.368, 10.2], [2.451, 8.017, 13.196], [4.542, 0.506, 11.682], [4.412, 6.417, 10.247], [1.43, 6.865, 7.143], [7.074, 2.149, 11.422], [1.761, 5.754, 5.992], [8.177, 4.954, 12.486], [0.813, 4.386, 10.215], [8.563, 4.352, 5.159], [1.431, 5.688, 12.373], [5.712, 1.647, 7.543], [4.294, 7.941, 9.679], [5.797, 2.002, 5.972], [8.231, 6.362, 11.646], [2.737, 7.598, 7.773], [9.898, 2.016, 5.464], [8.231, 3.035, 21.081], [9.705, 10.034, 22.465], [4.194, 1.107, 18.596], [9.706, 3.034, 22.466], [1.867, 8.284, 21.362], [3.086, 1.528, 15.315], [0.501, 4.782, 22.833], [2.98, 6.534, 21.078], [7.676, 4.647, 15.905], [5.702, 6.536, 20.884], [8.56, 1.286, 22.894], [3.308, 4.784, 22.892], [8.229, 6.537, 21.082], [4.706, 9.709, 12.635], [5.265, 3.034, 18.775], [6.656, 6.49, 15.35], [0.5, 8.285, 22.836], [7.318, 6.632, 17.513], [5.7, 10.034, 20.884], [5.463, 10.038, 18.823], [4.386, 4.93, 18.934], [0.503, 6.466, 18.654], [0.454, 3.034, 20.878], [5.749, 1.284, 22.841], [2.983, 3.034, 21.077], [8.56, 8.286, 22.894], [4.454, 3.033, 22.468], [1.911, 9.908, 17.343], [7.118, 1.286, 21.369], [3.307, 1.285, 22.891], [7.904, 8.059, 15.52], [3.637, 8.936, 15.544], [7.119, 4.785, 21.368], [2.12, 6.895, 17.22], [5.64, 6.543, 18.701], [0.472, 9.819, 18.772], [0.451, 10.033, 20.879], [4.369, 8.368, 18.318], [0.452, 6.535, 20.879], [8.561, 4.787, 22.893], [8.087, 8.574, 17.44], [7.116, 8.286, 21.371], [1.87, 4.783, 21.362], [7.802, 1.755, 15.409], [3.196, 5.177, 17.177], [2.603, 1.378, 17.185], [1.771, 4.766, 18.992], [4.451, 10.034, 22.469], [1.605, 8.247, 19.334], [5.337, 3.438, 14.62], [5.404, 7.398, 14.119], [8.389, 4.787, 17.793], [1.868, 1.285, 21.362], [9.705, 6.535, 22.465], [9.731, 8.088, 18.508], [5.749, 4.784, 22.838], [1.212, 2.784, 17.037], [4.452, 6.533, 22.468], [5.704, 3.034, 20.884], [7.878, 1.307, 17.308], [9.095, 2.819, 17.931], [9.322, 10.378, 17.616], [3.307, 8.284, 22.89], [6.843, 8.378, 19.233], [0.5, 1.285, 22.833], [6.785, 1.281, 19.236], [10.071, 5.664, 17.031], [6.469, 2.897, 17.244], [0.382, 3.209, 18.789], [2.979, 10.035, 21.078], [8.229, 10.035, 21.081], [5.748, 8.284, 22.843], [4.957, 6.122, 16.734], [1.288, 1.279, 19.18], [4.055, 8.55, 13.92], [7.327, 5.453, 13.721], [0.465, 4.3, 15.323], [5.146, 4.972, 13.003], [6.673, 10.073, 17.216], [6.805, 3.185, 15.471], [3.795, 3.104, 15.292], [7.093, 9.194, 13.513], [3.878, 3.152, 17.192], [3.021, 8.458, 17.063], [9.731, 4.891, 19.347], [6.86, 4.762, 19.229], [9.012, 9.279, 12.408], [0.25, 8.765, 13.653]]}, "structure_after_r2SCAN": {"cell_angstrom": [10.5, 10.5, 28.0], "elements": "O O O Si O Si Si Si Si O O O Si O O Si O O Si O Si O O Si O Si O Si O Si O O O O O Si O O Si O Si O O O O O O Si O O O O O O O Si O Si Si Si Si O Si O O O O O Si O O O O Hf O Hf Hf O O O O O O O O O Hf Hf O O O Hf O Hf O O O O Hf O Hf O O O Hf O Hf Hf O O O O Hf Hf Hf O Hf Hf O Hf O O O Hf Hf Hf O O O Hf O Hf O O O O O O O O Hf O O O O O Al O Na Na O Al Al Na O Al O O O Na", "tags": "1010011110010111110000110000100011111101010100100001000111101011010101002212212212222111212111222221221121112122122111121111221212211121211112221111111111111111", "positions_angstrom": [[3.295, 5.415, 9.564], [8.64, 5.703, 7.386], [2.214, 9.791, 9.032], [5.654, 4.928, 6.576], [6.681, 10.021, 8.686], [5.957, 0.94, 8.992], [0.656, 4.361, 11.814], [2.362, 6.98, 11.999], [1.796, 4.929, 9.068], [6.353, 4.644, 8.023], [8.553, 8.902, 7.268], [1.264, 2.886, 12.127], [1.719, 0.686, 8.367], [8.454, 1.343, 11.63], [5.948, 6.011, 10.286], [9.319, 10.464, 11.355], [4.767, 0.482, 10.026], [0.414, 0.407, 11.61], [2.967, 1.622, 5.798], [2.766, 3.223, 5.487], [8.082, 9.222, 8.765], [2.188, 3.916, 7.856], [7.782, 7.736, 9.413], [1.563, 1.506, 11.279], [8.873, 7.211, 5.239], [7.969, 4.474, 8.233], [9.904, 9.843, 5.227], [2.728, 4.519, 6.44], [9.709, 4.445, 12.56], [0.227, 0.651, 5.768], [0.451, 7.987, 6.608], [4.494, 1.259, 5.304], [7.267, 3.7, 11.929], [9.104, 10.024, 9.754], [8.271, 4.952, 9.711], [2.75, 8.302, 9.255], [1.511, 1.674, 9.646], [3.89, 6.399, 11.789], [8.563, 2.838, 5.845], [3.025, 1.068, 11.805], [8.208, 5.837, 5.815], [6.804, 2.083, 9.8], [2.876, 1.287, 7.392], [5.768, 1.54, 12.137], [8.455, 3.114, 7.459], [5.592, 3.574, 5.711], [2.775, 4.614, 15.374], [9.53, 8.482, 6.054], [0.432, 0.506, 7.383], [6.58, 5.996, 5.768], [1.726, 0.815, 5.106], [1.915, 7.662, 10.549], [4.114, 5.325, 6.702], [0.811, 6.047, 8.395], [7.326, 1.817, 5.43], [7.546, 6.37, 10.201], [2.457, 8.034, 13.184], [4.558, 0.504, 11.685], [4.407, 6.421, 10.244], [1.43, 6.865, 7.143], [7.091, 2.168, 11.409], [1.761, 5.754, 5.992], [8.152, 4.97, 12.513], [0.804, 4.387, 10.206], [8.563, 4.352, 5.159], [1.448, 5.676, 12.359], [5.712, 1.647, 7.543], [4.286, 7.946, 9.679], [5.797, 2.002, 5.972], [8.173, 6.371, 11.665], [2.737, 7.598, 7.773], [9.898, 2.016, 5.464], [8.177, 3.107, 21.13], [9.651, 10.106, 22.514], [4.153, 1.169, 18.646], [9.653, 3.106, 22.515], [1.814, 8.356, 21.411], [3.043, 1.58, 15.386], [0.447, 4.854, 22.882], [2.927, 6.606, 21.127], [7.6, 4.685, 15.999], [5.648, 6.608, 20.933], [8.506, 1.357, 22.943], [3.254, 4.856, 22.941], [8.175, 6.609, 21.131], [4.682, 9.709, 12.641], [5.23, 3.098, 18.823], [6.638, 6.527, 15.408], [0.446, 8.357, 22.885], [7.278, 6.704, 17.578], [5.647, 10.106, 20.934], [5.435, 10.116, 18.872], [4.343, 5.005, 18.982], [0.483, 6.549, 18.698], [0.4, 3.105, 20.927], [5.695, 1.356, 22.89], [2.929, 3.106, 21.126], [8.506, 8.358, 22.943], [4.401, 3.105, 22.517], [1.884, 9.969, 17.378], [7.064, 1.357, 21.418], [3.253, 1.357, 22.94], [7.836, 8.118, 15.587], [3.588, 8.943, 15.546], [7.066, 4.857, 21.417], [2.097, 6.964, 17.286], [5.592, 6.609, 18.745], [0.442, 9.885, 18.814], [0.398, 10.105, 20.928], [4.338, 8.453, 18.337], [0.398, 6.607, 20.928], [8.507, 4.859, 22.942], [8.052, 8.648, 17.497], [7.062, 8.358, 21.42], [1.816, 4.854, 21.411], [7.819, 1.838, 15.458], [3.153, 5.237, 17.231], [2.551, 1.451, 17.248], [1.734, 4.829, 19.027], [4.398, 10.106, 22.518], [1.567, 8.325, 19.381], [5.295, 3.469, 14.66], [5.393, 7.392, 14.129], [8.367, 4.89, 17.86], [1.815, 1.357, 21.411], [9.651, 6.607, 22.514], [9.705, 8.16, 18.546], [5.695, 4.856, 22.887], [1.152, 2.854, 17.085], [4.398, 6.605, 22.517], [5.65, 3.105, 20.933], [7.852, 1.374, 17.351], [9.026, 2.903, 18.013], [9.291, 10.448, 17.676], [3.253, 8.356, 22.939], [6.808, 8.457, 19.28], [0.446, 1.357, 22.882], [6.749, 1.349, 19.289], [10.04, 5.755, 17.072], [6.369, 2.882, 17.257], [0.327, 3.276, 18.836], [2.926, 10.106, 21.127], [8.175, 10.107, 21.13], [5.694, 8.356, 22.892], [4.929, 6.173, 16.782], [1.248, 1.35, 19.226], [4.05, 8.549, 13.939], [7.344, 5.458, 13.779], [0.436, 4.39, 15.383], [5.145, 5.049, 13.064], [6.646, 10.151, 17.266], [6.763, 3.226, 15.514], [3.755, 3.158, 15.353], [7.107, 9.163, 13.525], [3.822, 3.219, 17.253], [2.988, 8.521, 17.084], [9.701, 4.981, 19.399], [6.809, 4.814, 19.268], [9.004, 9.351, 12.405], [0.525, 9.292, 13.485]]}, "run_times": ["melt and quench of 2 cells with the learned potential PET-MAD, 64 runs (160 atoms): 2,497 to 6,176 s each on 4 vCPUs (AMD EPYC, Intel Xeon).", "r²SCAN relaxation, 125 runs (160 atoms): 102 to 936 s each on 16 vCPUs (AMD EPYC, Intel Xeon).", "HSE06 single point, 4 runs (160 atoms): 386 to 855 s each on 16 vCPUs (AMD EPYC, Intel Xeon)."]}